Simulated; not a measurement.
{"formula": "Y3Mg3CuAgAu", "space_group": "P-6", "property": "plasma frequency and Fermi velocity", "method": {"name": "r²SCAN", "program": "The DFT code and BoltzTraP2 26.3.1", "known_error": "In our tests on 28 metals, its plasma frequencies missed the measured ones by 13% in the median and were mostly too high, most of all in the magnets Fe and FeSn, at 1.7 and 2.6 times the measured."}, "notes": ["BoltzTraP2 interpolated the bands from 312 irreducible k-points. The sums over the Fermi surface are at 300 K, without spin–orbit coupling. The plasma frequency is Drude's, unscreened. All electrons are taken to have one mean free path λ, which isn't calculated. Correlations that make electrons heavier are left out."], "values": {"plasma_frequency_eV": 3.88, "rms_fermi_velocity_1e5_m_per_s": 4.27, "resistivity_times_mean_free_path_1e-16_ohm_m2": 15.3, "lowest_plasma_frequency_eV": 3.3, "highest_plasma_frequency_eV": 4.84, "resistivity_times_mean_free_path_along_best_axis_1e-16_ohm_m2": 9.0, "resistivity_times_mean_free_path_along_worst_axis_1e-16_ohm_m2": 23.5}, "structure": {"cell": {"a": 7.587, "c": 4.063}, "sites": [["Y", "3j", 0.4126, 0.007, 0], ["Mg", "3k", 0.2383, 0.2378, 0.5], ["Cu", "1a", 0, 0, 0], ["Ag", "1d", "1/3", "2/3", 0.5], ["Au", "1f", "2/3", "1/3", 0.5]], "relaxed_in": "r²SCAN", "starting_structure": "a calculated one from the Open Quantum Materials Database"}, "ground_state": {"method": "r²SCAN", "program": "dft", "energy_above_hull_meV_per_atom": 0, "magnetic_order": "none"}, "notes_on_the_results": {"notes": ["The plasma frequency is 3.30 eV in the ab plane and 4.84 along c, with a root mean square of 3.88. On their own k-mesh, these sums have 0.71 states per eV and atom at the Fermi level.", "The resistivity times λ is 23.5 × 10⁻¹⁶ Ω m² in the ab plane and 9.00 along c, with a harmonic mean of 15.3."]}, "run_times": {"this_property": ["r²SCAN single point with band energies (9 atoms, 270 k-points, bands at 56 k-points): 24 s on 4 vCPUs (AMD EPYC).", "r²SCAN single point with band energies, 4 runs (9 atoms, 270 k-points): from 13 s (bands at 126 k-points) to 42 s (bands at 320 k-points) on 16 vCPUs, summing to 1.7 min.", "BoltzTraP2, band interpolation and Boltzmann transport, 3 runs (9 atoms, 6 bands): from 4 s (56 irreducible k-points) to 7 s (312 irreducible k-points) on 4 vCPUs (AMD EPYC), summing to 17 s.", "Together these used 30 vCPU-minutes."]}}